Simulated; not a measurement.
{"formula": "SrGaAlS4", "space_group": "P4/nbm", "property": "Seebeck coefficient against doping and temperature", "of": {"carriers": "electrons"}, "method": {"name": "Boltzmann equation at a constant relaxation time, on HSE06's bands with spin–orbit coupling, as our own script fitted them to its levels and r²SCAN's", "program": "The DFT code and BoltzTraP2 26.3.1", "known_error": "In our only tests with gaps over 1 eV in r²SCAN, on three oxides and TiCoSb, whose gaps reach 2.2 eV, it fell short of all 14 measured coefficients, typically by a third."}, "notes": ["BoltzTraP2 interpolated the bands from 170 k-points that symmetry leaves distinct, and misses further points near the edges by about 2 meV.", "Each mass is that of one parabolic band with as many electrons and the same conductivity or Seebeck coefficient.", "The values without an axis are for grains of all orientations side by side.", "While one sign of carrier conducts, the coefficient depends on how the relaxation time changes with energy, and not on its length. The second set of values has scattering in proportion to the density of states, which in doped crystals missed measurements by more, nearly always falling short, and sometimes had the wrong sign.", "Doping only moves the Fermi level in the static crystal's bands, which is crude at 10²¹ per cm³. Phonon drag and polarons are left out, and whether the crystal can be so doped or so heated isn't calculated.", "The remaining notes are on the crystal's structure and ground state.", "The gap in r²SCAN is typically 20 to 30% too narrow, by our tests."], "caution": "Some of these results are doubtful; see the notes after them.", "values": {"net_doping_per_cm3": [1e+18, 1e+19, 1e+20, 1e+21], "seebeck_coefficient_microvolt_per_K": {"300 K": [-378, -190, -58, null], "600 K": [-470, -276, -111, null], "900 K": [-530, -334, -159, null]}, "seebeck_coefficient_with_scattering_by_density_of_states_microvolt_per_K": {"300 K": [-328, -148, -34, null], "600 K": [-418, -226, -67, null], "900 K": [-469, -273, -97, null]}, "seebeck_coefficient_by_axis_microvolt_per_K": {"a": {"300 K": [-377, -189, -57, null], "600 K": [-469, -275, -110, null], "900 K": [-528, -332, -157, null]}, "c": {"300 K": [-379, -191, -58, null], "600 K": [-471, -276, -112, null], "900 K": [-531, -335, -161, null]}}, "conductivity_over_relaxation_time_1e18_per_ohm_m_s": {"300 K": [0.071, 0.71, 6.6, null], "600 K": [0.069, 0.68, 6.5, null], "900 K": [0.066, 0.66, 6.3, null]}, "conductivity_over_relaxation_time_by_axis_1e18_per_ohm_m_s": {"a": {"300 K": [0.054, 0.53, 4.9, null], "600 K": [0.051, 0.51, 4.8, null], "900 K": [0.049, 0.49, 4.6, null]}, "c": {"300 K": [0.11, 1.1, 10, null], "600 K": [0.1, 1.0, 9.8, null], "900 K": [0.1, 0.99, 9.5, null]}}, "fermi_level_above_the_conduction_band_bottom_eV": {"300 K": [-0.05, 0.02, 0.18, null], "600 K": [-0.15, -0.02, 0.17, null], "900 K": [-0.28, -0.1, 0.14, null]}, "conductivity_mass_in_electron_masses": {"300 K": [0.39, 0.4, 0.42, null], "600 K": [0.41, 0.41, 0.43, null], "900 K": [0.43, 0.43, 0.45, null]}, "seebeck_mass_in_electron_masses": {"300 K": [0.41, 0.41, 0.42, null], "600 K": [0.42, 0.42, 0.44, null], "900 K": [0.44, 0.44, 0.48, null]}, "highest_power_factor_over_relaxation_time_1e10_W_per_m_K2_s": {"300 K": 2.8, "600 K": 11, "900 K": 21}, "doping_at_that_power_factor_per_cm3": {"300 K": 2e+19, "600 K": 7e+20, "900 K": 7e+20}, "seebeck_coefficient_at_that_power_factor_microvolt_per_K": {"300 K": -129, "600 K": -56, "900 K": -80}, "with_a_coefficient_of_at_least_100_microvolt_per_K": {"highest_power_factor_over_relaxation_time_1e10_W_per_m_K2_s": {"600 K": 8.0, "900 K": 19}, "doping_at_that_power_factor_per_cm3": {"600 K": 8e+19, "900 K": 3e+20}, "seebeck_coefficient_at_that_power_factor_microvolt_per_K": {"600 K": -122, "900 K": -100}}, "gap_of_these_bands_eV": 3.74}, "structure": {"origin_choice": 2, "cell": {"a": 7.487, "c": 5.948}, "sites": [["Sr", "2a", 0.25, 0.25, 0], ["Ga", "2d", 0.75, 0.25, 0.5], ["Al", "2c", 0.75, 0.25, 0], ["S", "8m", 0.0873, 0.9127, 0.2445]], "relaxed_in": "r²SCAN", "starting_structure": "a calculated one, made by putting other elements into a structure from the Materials Project or the Crystallography Open Database and relaxing it with the learned potential PET-OMat"}, "ground_state": {"method": "r²SCAN", "program": "dft", "energy_above_hull_meV_per_atom": 21, "magnetic_order": "none"}, "notes_on_the_results": {"notes": ["The bands are r²SCAN's, corrected by a fit to HSE06's own levels at 36 k-points. Near the edges the fit misses a point that is left out of it by about 4 meV, on average.", "The bands have a gap of 3.74 eV, against a gap of 3.11 eV in r²SCAN with spin–orbit coupling.", "Within 0.3 eV of their bottom, the conduction bands have minima at Z (one valley). Valleys with a barrier of under 15 meV between them count as one.", "A null Seebeck coefficient at one doping is where the Fermi level would lie over 0.5 eV beyond the gap, which wasn't calculated.", "The highest power factor is sought among the dopings of 10¹⁷ to 10²¹ per cm³ that give the coefficient the carriers' own sign, and leave the Fermi level within 0.5 eV of the gap. At 600 K it is still rising at one of those limits. At 600 and 900 K its coefficient is under 100 μV/K in size, so the carriers' own conduction of heat would leave a poor thermoelectric."]}, "run_times": {"this_property": ["r²SCAN+SOC single point with band energies, 5 runs (14 atoms, 36 k-points): from 9 s (bands at 9 k-points) to 40 s (bands at 98 k-points) on 16 vCPUs (AMD EPYC), summing to 1.8 min.", "Gaussian-process model of a hybrid's correction to the bands, 3 runs: 2 s each on 4 vCPUs (Intel Xeon), summing to 6 s.", "HSE06+SOC single point with band energies, 2 runs (14 atoms, 3×3×3 k-mesh, light settings): 98 s (bands at 12 k-points) and 2.6 min (bands at 18 k-points) on 16 vCPUs (AMD EPYC).", "BoltzTraP2, band interpolation and Boltzmann transport (14 atoms, 13 bands, 170 irreducible k-points): 4 s on 4 vCPUs (AMD EPYC).", "BoltzTraP2, band interpolation and search for valleys (14 atoms, 13 bands, 170 irreducible k-points): 3 s on 4 vCPUs (AMD EPYC).", "Together these used 97 vCPU-minutes."]}}